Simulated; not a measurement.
{"reaction": "[Ni(NH₃)₅(H₂O)]³⁺ + e⁻ ⇌ [Ni(NH₃)₅(H₂O)]²⁺", "what": "Reduction of Ni(III) with 5 × ammonia, at a net charge of +3, to Ni(II), with no proton", "ligand": {"name": "ammonia", "as_a_neutral_molecule": "NH₃", "SMILES_without_its_movable_protons,_and_with_its_donors_numbered": "[NH3:1]"}, "about": "An equilibrium in water at 25 °C and infinite dilution, of the sort that decides what wet etches, cleans and polishes dissolve and keep in solution. A complex here has one central atom, and is given in its lowest form found, with whatever number of bound waters that has. Ions and ligands are crossed to fill series, so many of these species would really precipitate, polymerise or react further, or form too slowly to be seen, and none of that is considered.", "series": ["Reduction of M(III) with 5 × ammonia, at a net charge of +3, to M(II), with no proton", "Reduction of Ni(III) with 5 × L, at a net charge of +3, to Ni(II), with no proton", "Reduction of Ni(III) with n × ammonia, at a net charge of +3, to Ni(II), with no proton", "Reduction of Ni(III) with 5 × ammonia, at a net charge of q, to Ni(II), with no proton"], "method": {"solvent": "There are two models of the water, both inside a continuum. The fuller one gives each solute 12 explicit outer waters, beyond any that are bound to its centre. The other has no outer waters. The continuum has no hydrogen bonds, and hydrates small or highly charged ions too weakly, so without outer waters a reaction that neutralises charge is often too favourable by many powers of ten.", "structures": "The learned potential OrbMol-v2, with a cheap continuum and corrections from DFT, searched the number of bound waters, the donors, the protons' places, the shape and the conformation. The lowest forms were then relaxed in B3LYP-D4 by PySCF, in C-PCM water with SMD's radii, with def2-SVP on H to F, def2-TZVP on heavier atoms (less the main groups' f functions), and diffuse functions on N, chalcogens and halogens. They were ranked by their free energy in ωB97M-V, the main method, less 8 kJ/mol for each bound water, which is our estimate of its gain from outer waters. The lowest was given outer waters, as were any close second and any likely form with one or two more bound waters, which may last only among outer ones. The lowest of those was then taken, by that method and the potential's vibrations, or by DFT's own where those were in doubt. It's used in every method. The model with no outer waters uses the form from which that cluster was begun, which needn't be its own lowest. Except under its clusters, a species is described below as it is with no outer waters.", "outer_waters": "The learned potential searched about 250 arrangements of the outer waters on that form, and B3LYP-D4 relaxed the whole of the likeliest cluster in which the solute keeps its protons and ligands. Its vibrations are from one-sided differences of DFT's forces, less the potential's estimate of their anharmonic error. A solute X has the chemical potential of X(H₂O)₁₂, less that of (H₂O)₁₂ at a twelfth of the liquid's concentration. One minimum so stands for the liquid's many arrangements. Bound waters may come off as it relaxes, which leaves more than 12 outer ones, and those further ones are subtracted at water's own chemical potential. The solute's conformation isn't searched again among the waters, so it may keep an inner hydrogen bond that they would really open. A free ligand, or an ion with only water's ligands, usually has the mean of two or three independent searches. Any CCSD(T) value with outer waters is ωB97M-V's, plus what CCSD(T) changes in the reaction without them, in which each proton is for this counted as H₃O⁺ less H₂O. There is none if a species has another form among the waters.", "free_energies": "All methods share the terms for nuclear motion: a rigid rotor with B3LYP-D4's unscaled harmonic vibrations, from differences of its forces, with Grimme's free-rotor entropy for modes under about 100 cm⁻¹. Small imaginary wavenumbers, which waters' nearly free turns often give, count as real. The terms include the spin's multiplicity and the symmetry number, which for a complex and its clusters is that of its donors on the nearest ideal polyhedron, halved if it's chiral and its ligand isn't. A linear complex has the whole molecule's, if that is larger. Other forms, conformers and orbital degeneracy aren't counted. Solutes are at 1 mol/L, and water is the pure liquid.", "energies": "Final energies are single points by PySCF, in the def2-TZVPD basis with density fitting, in SMD's continuum of water at 25 °C, with SMD18's radii for Br and I and at least 2 Å for each metal. Elements past Kr have def2's scalar-relativistic core potentials, and there is no other relativity, no spin–orbit coupling and no counterpoise correction. The second continuum is C-PCM, with 1.2 times the van der Waals radii (1.32 Å for H, and at least 2.4 Å for metals) and no surface tensions. The values in a vacuum are on the same structures. There most ions with two or more negative charges don't bind their last electrons, which only the basis holds in. ωB97M-V was repeated in def2-QZVPPD, as a check of the basis. Psi4 repeated ωB97M-V as a second code, with PCMSolver's IEF-PCM on the same spheres, in the median of five tilings. It began from PySCF's orbitals in a small basis, and took from PySCF SMD's surface tensions and any core potentials' integrals. Open shells are unrestricted. Several fillings of the centre's open shell were tried where its levels lie close. ", "water": "With outer waters, a water molecule's chemical potential is the step from (H₂O)₁₂ to (H₂O)₁₃, by the means of about 16 searches of each. Without them, it's that of one molecule in the continuum, at 55.34 mol/L.", "protons": "With outer waters, the proton's chemical potential is calculated, as the step from (H₂O)₁₂ to H⁺(H₂O)₁₂. Without them it isn't calculated: its hydration free energy is −1112.5 kJ/mol, which Tissandier and colleagues derived from measurements (as given by Kelly, Cramer and Truhlar, J. Phys. Chem. B 111, 408).", "electrons": "The electron is at the standard hydrogen electrode, with H₂ gas at 1 bar calculated in the same method.", "properties": "Charges, spins and Wiberg's bond orders are of ωB97M-V's orbitals in SMD, in intrinsic atomic orbitals that are built on the free atoms' Hartree–Fock orbitals. The frontier levels are that calculation's too, where the lowest empty one is often a diffuse state, and the dipole is about the centre of mass.", "tests": "Of 464 species that were searched again with twice the starts, 13 came out over 14 kJ/mol lower with outer waters, which is 2.5 powers of ten in a constant, and 13 as much higher. The largest fall was 25 kJ/mol. Of 925 searches of outer waters on ions that had several, 1 ended over 25 kJ/mol above their middle one, or the lower of two. Such a stray is left out, but wouldn't be noticed in a complex with a ligand, which nearly always has only one. In 189 reactions with no outer waters, ωB97M-V/def2-QZVPPD was 2.9 kJ/mol from the main method on average (4.2% of their free energies' mean size). In 189 reactions with no outer waters, ωB97M-V by Psi4 was 0.9 kJ/mol from the main method on average (1.3% of their free energies' mean size).", "runs": "The runs below include those on rival forms, whose warnings needn't apply to the forms that are used."}, "results": [{"model": "with 12 outer waters", "equation": "[Ni(NH₃)₅(H₂O)]³⁺ + e⁻ ⇌ [Ni(NH₃)₅(H₂O)]²⁺", "known_error": "Against 76 potentials that were measured, or follow from measured constants, ωB97M-V's values with 12 outer waters were 0.20 V off on average (34% of their mean size), with a mean error of +0.12. The other methods' average misses were: PBE0-D3(BJ) 0.19, r²SCAN-D4 0.31, CCSD(T) 0.08 (on 12). Between like-charged cases that differ only in the ion or the ligand, the 104 changes were off by 35% of their measured mean size, and 96% of the 83 of 0.2 V or more had the right sign. Within one oxidation state, the 46 changes were off by 14% of their measured mean size, and 100% of the 35 of 0.2 V or more had the right sign. The check of ωB97M-V, whose marks were 0.3 V, 50% and 85%, was passed. For the 11 with this case's charges, the mean error was +0.10, with a standard deviation of 0.11. For the 5 with this ligand, the mean error was +0.09, with a standard deviation of 0.03. Too few have this ion to give an error for those.", "scatter": "Independent searches of one solute's outer waters scatter by about 6 kJ/mol, which here is a standard deviation of about 0.08 in the value.", "standard potential against the hydrogen electrode, in V": {"ωB97M-V": 1.65, "PBE0-D3(BJ)": 1.63, "r²SCAN-D4": 1.07}, "agreement": "The 3 methods agree in sign, and span 0.58, or 35% of ωB97M-V's value. They share the structures and the model of the water, whose errors aren't in that spread."}, {"model": "with no outer waters", "equation": "[Ni(NH₃)₅(H₂O)]³⁺ + e⁻ ⇌ [Ni(NH₃)₅(H₂O)]²⁺", "known_error": "Against 76 potentials that were measured, or follow from measured constants, ωB97M-V's values with no outer waters were 0.47 V off on average (83% of their mean size), with a mean error of +0.43. The other methods' average misses were: PBE0-D3(BJ) 0.36, r²SCAN-D4 0.27, LC-ωPBE-D3(BJ) 0.44, CCSD(T) 0.29 (on 12). Between like-charged cases that differ only in the ion or the ligand, the 104 changes were off by 29% of their measured mean size, and 99% of the 83 of 0.2 V or more had the right sign. Within one oxidation state, the 46 changes were off by 18% of their measured mean size, and 100% of the 35 of 0.2 V or more had the right sign. The check of ωB97M-V, whose marks were 0.3 V, 50% and 85%, was missed. For the 11 with this case's charges, the mean error was +0.71, with a standard deviation of 0.29. For the 5 with this ligand, the mean error was +0.44, with a standard deviation of 0.12. Too few have this ion to give an error for those.", "standard potential against the hydrogen electrode, in V": {"ωB97M-V": 1.96, "PBE0-D3(BJ)": 1.66, "r²SCAN-D4": 1.13, "LC-ωPBE-D3(BJ)": 1.57}, "agreement": "The 4 methods agree in sign, and span 0.83, or 42% of ωB97M-V's value. They share the structures and the model of the water, whose errors aren't in that spread.", "in_another_continuum": {"ωB97M-V in C-PCM": 2.24}, "repeats": {"ωB97M-V": 1.962, "ωB97M-V/def2-QZVPPD": 1.924, "ωB97M-V by Psi4": 1.952}}], "free_energy's_parts_kJ_per_mol, with H₂ as the reductant": {"ωB97M-V energy in a vacuum": -83.8, "ωB97M-V SMD solvation": 1054.7, "the protons' cited hydration": -1112.5, "B3LYP-D4 nuclear motion, with spin and symmetry": -47.7, "total with no outer waters": -189.3, "ωB97M-V change to the model with outer waters": 30.0, "total with 12 outer waters": -159.3}, "species": [{"species": "[Ni(NH₃)₅(H₂O)]³⁺", "spin": "doublet", "spins_tried": ["doublet", "quartet"], "ωB97M-V_⟨S²⟩": 0.763, "coordination_number": 6, "shape": "octahedral", "opposite_each_other": ["H₂O and NH₃", "NH₃ and NH₃", "NH₃ and NH₃"], "bonds_to_the_centre": [{"donor": "NH₃", "B3LYP-D4_lengths_Å": [1.944, 1.946, 1.958, 1.96, 2.12], "ωB97M-V_bond_orders": [0.4, 0.4, 0.39, 0.39, 0.29]}, {"donor": "H₂O", "B3LYP-D4_lengths_Å": [2.223], "ωB97M-V_bond_orders": [0.13]}], "ωB97M-V_charges_e": {"Ni": 1.45, "NH₃, on average": 0.29, "H₂O": 0.09}, "ωB97M-V_spin_on_the_centre": 0.86, "most_positive_proton": {"on": "O", "ωB97M-V_charge_e": 0.433, "B3LYP-D4_bond_length_Å": 0.972}, "ωB97M-V_levels_eV": {"highest filled": -10.741, "lowest empty": -2.114}, "ωB97M-V_dipole_D": 1.91, "ωB97M-V_SMD_solvation_energy_kJ_per_mol": -1860.3, "B3LYP-D4_zero_point_energy_kJ_per_mol": 585.1, "symmetry_number": 4, "searched": {"relaxations by the learned potential": 440, "constitutions ranked by DFT": 11, "forms that DFT began to relax": 17}, "B3LYP-D4_harmonic_wavenumbers_cm⁻¹": "44i 12 59 76 118 131 154 176 180 212 225 246 263 284 299 322 352 371 436 475 499 516 590 639 644 755 759 762 774 801 820 828 848 1226 1287 1305 1312 1334 1570 1572 1575 1578 1580 1584 1588 1592 1593 1611 1617 3431 3432 3433 3439 3445 3539 3540 3544 3546 3548 3549 3549 3550 3559 3562 3742 3815", "B3LYP-D4_atoms_Å": "Ni 0.000 0.000 0.000; N 1.859 0.100 -0.607; H 1.936 -0.114 -1.607; H 2.487 -0.539 -0.111; H 2.224 1.048 -0.468; N -0.416 1.493 -1.174; H 0.168 1.504 -2.016; H -0.256 2.370 -0.667; H -1.392 1.482 -1.487; N -0.516 -1.423 -1.484; H -1.237 -2.066 -1.145; H -0.877 -0.991 -2.339; H 0.290 -1.995 -1.754; N 0.441 -1.456 1.214; H 0.818 -1.080 2.090; H -0.374 -2.033 1.446; H 1.143 -2.088 0.815; N -1.836 0.086 0.681; H -2.075 1.049 0.943; H -2.512 -0.214 -0.030; H -1.992 -0.493 1.511; O 0.534 1.489 1.562; H -0.006 1.458 2.369; H 1.451 1.455 1.882", "its_clusters_with_outer_waters": [{"hydrogen_bonds_given_to_the_outer_waters": 8, "hydrogen_bonds_taken_from_them": 0, "ωB97M-V_charge_on_them_e": 0.43, "B3LYP-D4_bonds_to_the_centre_Å": {"NH₃": [1.945, 1.948, 1.956, 1.958, 2.136], "H₂O": [2.206]}, "ωB97M-V_chemical_potential_less_that_with_no_outer_waters_kJ_per_mol": -15.3}], "the_first_cluster's_B3LYP-D4_atoms_Å": "Ni 0.000 0.000 0.000; N 1.771 0.335 -0.766; H 1.728 0.797 -1.677; H 2.275 -0.557 -0.894; H 2.324 0.929 -0.143; N -0.828 1.190 -1.298; H -0.375 1.096 -2.220; H -0.792 2.176 -1.005; H -1.813 0.950 -1.436; N -0.281 -1.658 -1.318; H 0.050 -2.533 -0.909; H -1.261 -1.792 -1.562; H 0.230 -1.535 -2.193; N 0.800 -1.158 1.347; H 0.889 -0.629 2.218; H 0.206 -1.987 1.512; H 1.729 -1.493 1.083; N -1.759 -0.240 0.822; H -2.066 0.651 1.233; H -2.450 -0.509 0.106; H -1.769 -0.955 1.552; O 0.382 1.639 1.427; H -0.482 2.054 1.658; H 0.905 2.372 1.018; O 0.267 0.466 -3.908; H 0.965 -0.233 -3.873; H 0.489 1.029 -4.664; O -0.942 -3.502 1.375; H -1.741 -3.445 0.790; H -1.213 -4.029 2.141; O -2.151 2.679 1.583; H -2.457 3.215 2.330; H -1.880 3.319 0.882; O -2.327 -0.544 -3.906; H -2.334 -1.352 -4.441; H -1.394 -0.225 -3.933; O 2.109 -1.550 -3.694; H 2.398 -1.901 -2.818; H 1.896 -2.331 -4.226; O 1.318 -4.294 0.011; H 1.090 -5.026 -0.582; H 0.492 -4.102 0.518; O -3.513 -0.881 -1.468; H -3.124 -0.756 -2.372; H -4.433 -0.583 -1.531; O -3.083 -3.381 -0.322; H -3.914 -3.715 0.046; H -3.309 -2.514 -0.733; O 1.680 3.707 0.201; H 2.264 3.474 -0.537; H 2.188 4.345 0.763; O -0.956 4.065 -0.450; H -1.176 4.853 -0.967; H 0.010 4.116 -0.255; O 2.868 -2.351 -1.157; H 3.793 -2.617 -1.048; H 2.328 -3.064 -0.733; O 3.062 5.464 1.763; H 2.625 6.327 1.839; H 3.162 5.160 2.679"}, {"species": "[Ni(NH₃)₅(H₂O)]²⁺", "spin": "triplet", "spins_tried": ["triplet", "singlet"], "ωB97M-V_⟨S²⟩": 2.004, "coordination_number": 6, "shape": "octahedral", "opposite_each_other": ["H₂O and NH₃", "NH₃ and NH₃", "NH₃ and NH₃"], "bonds_to_the_centre": [{"donor": "NH₃", "B3LYP-D4_lengths_Å": [2.125, 2.134, 2.136, 2.136, 2.139], "ωB97M-V_bond_orders": [0.21, 0.2, 0.2, 0.2, 0.2]}, {"donor": "H₂O", "B3LYP-D4_lengths_Å": [2.239], "ωB97M-V_bond_orders": [0.11]}], "ωB97M-V_charges_e": {"Ni": 1.32, "NH₃, on average": 0.12, "H₂O": 0.07}, "ωB97M-V_spin_on_the_centre": 1.72, "most_positive_proton": {"on": "O", "ωB97M-V_charge_e": 0.425, "B3LYP-D4_bond_length_Å": 0.97}, "ωB97M-V_levels_eV": {"highest filled": -9.189, "lowest empty": 0.681}, "ωB97M-V_dipole_D": 2.11, "ωB97M-V_SMD_solvation_energy_kJ_per_mol": -805.6, "B3LYP-D4_zero_point_energy_kJ_per_mol": 562.9, "symmetry_number": 4, "searched": {"relaxations by the learned potential": 880, "constitutions ranked by DFT": 8, "forms that DFT began to relax": 13}, "other_forms": [{"form": "[Ni(NH₃)₅]²⁺", "spin": "triplet", "shape": "square pyramidal", "donors": {"NH₃": 5}, "free_energy_above_it_with_no_outer_waters_kJ_per_mol": {"ωB97M-V": 16.1, "PBE0-D3(BJ)": 9.1, "r²SCAN-D4": 16.5, "LC-ωPBE-D3(BJ)": 6.9}}], "B3LYP-D4_harmonic_wavenumbers_cm⁻¹": "34i 24i 29 35 67 77 122 137 141 163 168 173 188 193 204 214 262 319 340 340 361 409 489 498 509 531 546 573 578 580 591 592 609 1182 1186 1190 1194 1199 1588 1589 1590 1591 1592 1594 1595 1595 1596 1598 1601 3452 3453 3453 3454 3455 3566 3567 3567 3567 3568 3568 3568 3569 3570 3570 3758 3834", "B3LYP-D4_atoms_Å": "Ni 0.000 0.000 0.000; N -0.423 -1.065 -1.800; H 0.346 -1.030 -2.474; H -0.600 -2.054 -1.611; H -1.249 -0.707 -2.285; N 0.429 0.967 1.855; H 1.280 1.532 1.807; H 0.570 0.294 2.613; H -0.318 1.595 2.160; N -2.096 0.145 0.389; H -2.336 0.947 0.976; H -2.641 0.241 -0.471; H -2.458 -0.683 0.869; N 2.094 -0.318 -0.302; H 2.518 0.436 -0.847; H 2.294 -1.185 -0.807; H 2.615 -0.368 0.576; N 0.034 1.857 -1.032; H -0.871 2.334 -1.005; H 0.275 1.747 -2.020; H 0.717 2.507 -0.636; O -0.062 -1.969 1.064; H -0.499 -1.908 1.928; H 0.813 -2.340 1.261", "its_clusters_with_outer_waters": [{"hydrogen_bonds_given_to_the_outer_waters": 3, "hydrogen_bonds_taken_from_them": 1, "ωB97M-V_charge_on_them_e": 0.14, "B3LYP-D4_bonds_to_the_centre_Å": {"NH₃": [2.137, 2.138, 2.143, 2.145, 2.149], "H₂O": [2.15]}, "ωB97M-V_chemical_potential_less_that_with_no_outer_waters_kJ_per_mol": 7.6}], "the_first_cluster's_B3LYP-D4_atoms_Å": "Ni 0.000 0.000 0.000; N -0.290 -0.750 -1.986; H 0.577 -0.766 -2.527; H -0.641 -1.709 -1.974; H -0.964 -0.198 -2.521; N 0.251 0.687 2.021; H -0.370 1.470 2.240; H 1.202 1.007 2.217; H 0.044 -0.046 2.703; N -2.117 -0.023 0.349; H -2.508 0.905 0.522; H -2.641 -0.422 -0.432; H -2.343 -0.594 1.167; N 2.124 -0.105 -0.211; H 2.416 -0.551 -1.086; H 2.542 -0.647 0.547; H 2.562 0.818 -0.185; N -0.048 2.002 -0.748; H -0.953 2.235 -1.165; H 0.654 2.151 -1.477; H 0.128 2.705 -0.027; O -0.011 -2.044 0.669; H -0.217 -2.193 1.627; H 0.775 -2.615 0.479; O 1.541 -4.340 3.013; H 2.193 -4.045 3.666; H 0.753 -3.764 3.157; O -0.707 -2.716 3.182; H -0.857 -1.995 3.837; H -1.595 -3.070 2.932; O 1.960 -3.854 0.327; H 1.995 -4.077 1.287; H 2.850 -3.534 0.043; O 4.268 -2.898 -0.790; H 4.701 -2.195 -0.282; H 3.813 -2.432 -1.534; O 0.178 -4.875 -1.534; H 0.834 -4.592 -0.857; H -0.668 -4.478 -1.224; O -3.662 -2.129 -2.123; H -3.223 -1.423 -2.622; H -4.315 -1.668 -1.544; O -3.047 -3.741 2.137; H -2.790 -3.679 1.183; H -3.825 -3.170 2.227; O -2.021 -3.523 -0.412; H -1.331 -2.901 -0.073; H -2.575 -2.999 -1.040; O -5.464 -0.998 -0.362; H -5.113 -0.199 0.062; H -6.312 -0.718 -0.743; O 1.072 -3.540 -3.726; H 0.310 -3.104 -4.136; H 0.700 -4.026 -2.941; O -1.080 -0.681 5.018; H -1.486 0.106 4.621; H -0.233 -0.363 5.370; O 2.830 -1.683 -2.791; H 3.356 -1.380 -3.546; H 2.196 -2.352 -3.162"}], "run_times": ["a search by a learned potential (OrbMol-v2, with a cheap continuum), with single points and forces by B3LYP-D4 in C-PCM water in PySCF, 4 runs (24 to 27 atoms): 204 to 699 s each on 16 vCPUs (AMD EPYC).", "relaxation of the likeliest forms by B3LYP-D4 in C-PCM water, in PySCF, 5 runs (21 to 27 atoms): 211 to 2,185 s each on 8 vCPUs (AMD EPYC, Intel Xeon).", "a search by a learned potential (OrbMol-v2, with a cheap continuum), with single points by B3LYP-D4 in C-PCM water in PySCF (3 atoms): 18 s on 8 vCPUs (AMD EPYC).", "relaxation of the likeliest forms by B3LYP-D4 in C-PCM water, in PySCF (3 atoms): 17 s on 4 vCPUs (AMD EPYC).", "vibrations by B3LYP-D4 in C-PCM water, in PySCF, 2 runs (2 to 3 atoms): 5 to 7 s each on 4 vCPUs (AMD EPYC).", "def2-TZVPD single points in PySCF, in four functionals in SMD water, and in ωB97M-V also in C-PCM and a vacuum, 12 runs (2 to 27 atoms): 5 to 1,426 s each on 4 vCPUs (AMD EPYC, Intel Xeon).", "vibrations by B3LYP-D4 in C-PCM water, in PySCF, 3 runs (21 to 24 atoms): 371 to 703 s each on 16 vCPUs (AMD EPYC).", "a search of outer waters by a learned potential (OrbMol-v2, with a cheap continuum), 2 runs (60 atoms): 1,018 to 1,584 s each on 32 vCPUs (AMD EPYC).", "relaxation with outer waters by B3LYP-D4 in C-PCM water, in PySCF, 2 runs (60 atoms): 1,806 to 1,885 s each on 16 vCPUs (Intel Xeon).", "vibrations with outer waters by B3LYP-D4 in C-PCM water, in PySCF, 8 runs (60 atoms): 1,676 to 2,277 s each on 32 vCPUs (AMD EPYC, Intel Xeon).", "def2-TZVPD single points in PySCF, in three functionals in SMD water, 2 runs (60 atoms): 1,896 to 1,924 s each on 16 vCPUs (AMD EPYC).", "a search by a learned potential (OrbMol-v2, with a cheap continuum), with single points by B3LYP-D4 in C-PCM water in PySCF, 2 runs (21 to 24 atoms): 143 to 155 s each on 16 vCPUs (AMD EPYC).", "relaxation by B3LYP-D4 in C-PCM water, in PySCF (2 atoms): 17 s on 4 vCPUs (AMD EPYC).", "ωB97M-V/def2-QZVPPD single point in SMD water, in PySCF, 2 runs (24 atoms): 421 to 507 s each on 8 vCPUs (AMD EPYC).", "ωB97M-V/def2-QZVPPD single point in SMD water, in PySCF, 2 runs (2 to 3 atoms): 5 to 8 s each on 4 vCPUs (AMD EPYC)."]}